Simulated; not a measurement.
{"formula": "Na3Li3Fe2(CO3)2(PO4)2", "space_group": "P1", "property": "electric field gradients and quadrupole couplings", "method": {"name": "r²SCAN+U (U = 2.5 eV on Fe)", "program": "dft", "known_error": "In our tests on 74 crystals, none a known magnet or with a U, 83 quadrupole couplings lay typically 10% from the measured ones, but small ones can be far off, and in four salts with nearly degenerate d orbitals Fe's Mössbauer splittings were mostly 1.6 to 3 times too large."}, "notes": ["The gradients are for atoms at rest. Vzz is the tensor's principal value of largest size. A coupling is the size of eQVzz/h, for the isotope's tabulated quadrupole moment Q (Stone, IAEA, INDC(NDS)-0833, 2021). A site's number counts its element's sites in the structure's order.", "The gradients are those of the magnetic state, whose order, uneven filling of the orbitals or slight distortion can give a site a gradient or an asymmetry that the structure's symmetry forbids. Where it makes a site's atoms differ, the largest is given. An NQR line leaves out the hyperfine field of that order, which would split it.", "The remaining notes are on the crystal's structure and ground state.", "In our tests on oxides, the gap in r²SCAN with a U missed measured ones by 0.5 eV on average, and was about as often too wide as too narrow.", "r²SCAN+U can choose the wrong magnetic order, or give one to a crystal that really has none."], "caution": "Some of these results are doubtful; see the notes after them.", "structure": {"cell": {"a": 4.996, "b": 6.652, "c": 8.624, "alpha": 93.31, "beta": 90.94, "gamma": 90.39}, "sites": [["Na", "1a", 0, 0, 0], ["Na", "1a", 0.0016, 0.2431, 0.6599], ["Na", "1a", 0.4949, 0.7093, 0.1508], ["Li", "1a", -0.0287, 0.7143, 0.6312], ["Li", "1a", 0.4892, 0.5129, 0.7937], ["Li", "1a", 0.5448, 0.1723, 0.2132], ["Fe", "1a", 0.5233, 0.9822, 0.5666], ["Fe", "1a", 0.9758, 0.4677, 0.2628], ["C", "1a", -0.0055, 0.5076, 0.941], ["C", "1a", 0.4915, 0.0098, 0.8663], ["P", "1a", 0.0491, 0.9671, 0.3327], ["P", "1a", 0.453, 0.482, 0.4951], ["O", "1a", 0.0993, 0.5455, 0.8101], ["O", "1a", 0.1446, 0.5033, 0.48], ["O", "1a", 0.1508, 0.4515, 0.0517], ["O", "1a", 0.2778, 1.0011, 0.7808], ["O", "1a", 0.3605, -0.0156, 0.3469], ["O", "1a", 0.4812, 0.0084, 0.0148], ["O", "1a", 0.5189, 0.3049, 0.596], ["O", "1a", 0.5657, 0.4553, 0.3296], ["O", "1a", 0.57, 0.6669, 0.5896], ["O", "1a", 0.7171, 0.0149, 0.7963], ["O", "1a", 0.7425, 0.5211, 0.9619], ["O", "1a", 0.9374, 0.1503, 0.2519], ["O", "1a", 0.9397, 0.9567, 0.4971], ["O", "1a", 0.9745, 0.7819, 0.2259]], "relaxed_in": "r²SCAN+U (U = 2.5 eV on Fe)", "starting_structure": "a calculated one from the Materials Project"}, "values": {"sites": {"Na1": {"Vzz_1e21_V_per_m2": 2.03, "asymmetry": 0.57, "Vzz_axis": "along b", "isotope": "23Na", "quadrupole_coupling_size_MHz": 5.11, "highest_NQR_line_MHz": 2.69}, "Na2": {"Vzz_1e21_V_per_m2": -1.02, "asymmetry": 0.54, "Vzz_axis": "at 26° to its shortest bond (to O)", "isotope": "23Na", "quadrupole_coupling_size_MHz": 2.57, "highest_NQR_line_MHz": 1.35}, "Na3": {"Vzz_1e21_V_per_m2": -0.61, "asymmetry": 0.77, "Vzz_axis": "at 23° to its shortest bond (to O)", "isotope": "23Na", "quadrupole_coupling_size_MHz": 1.53, "highest_NQR_line_MHz": 0.835}, "Li1": {"Vzz_1e21_V_per_m2": -0.143, "asymmetry": 0.12, "isotope": "7Li", "quadrupole_coupling_size_MHz": 0.138, "highest_NQR_line_MHz": 0.069}, "Li2": {"Vzz_1e21_V_per_m2": -0.2, "asymmetry": 0.7, "isotope": "7Li", "quadrupole_coupling_size_MHz": 0.195, "highest_NQR_line_MHz": 0.105}, "Li3": {"Vzz_1e21_V_per_m2": 0.094, "asymmetry": 0.88, "isotope": "7Li", "quadrupole_coupling_size_MHz": 0.09, "highest_NQR_line_MHz": 0.051}, "Fe1": {"Vzz_1e21_V_per_m2": 17.3, "asymmetry": 0.38}, "Fe2": {"Vzz_1e21_V_per_m2": 16.4, "asymmetry": 0.46}, "C1": {"Vzz_1e21_V_per_m2": 3.02, "asymmetry": 0.11}, "C2": {"Vzz_1e21_V_per_m2": 3.06, "asymmetry": 0.03}, "P1": {"Vzz_1e21_V_per_m2": 1.09, "asymmetry": 0.92}, "P2": {"Vzz_1e21_V_per_m2": -0.51, "asymmetry": 0.92}, "O1": {"Vzz_1e21_V_per_m2": 12.1, "asymmetry": 0.9, "isotope": "17O", "quadrupole_coupling_size_MHz": 7.51, "highest_NQR_line_MHz": 2.02}, "O2": {"Vzz_1e21_V_per_m2": 8.59, "asymmetry": 0.32, "isotope": "17O", "quadrupole_coupling_size_MHz": 5.32, "highest_NQR_line_MHz": 1.57}, "O3": {"Vzz_1e21_V_per_m2": 12.1, "asymmetry": 0.65, "isotope": "17O", "quadrupole_coupling_size_MHz": 7.51, "highest_NQR_line_MHz": 2.11}, "O4": {"Vzz_1e21_V_per_m2": 11.3, "asymmetry": 0.76, "isotope": "17O", "quadrupole_coupling_size_MHz": 6.97, "highest_NQR_line_MHz": 1.92}, "O5": {"Vzz_1e21_V_per_m2": 8.45, "asymmetry": 0.32, "isotope": "17O", "quadrupole_coupling_size_MHz": 5.23, "highest_NQR_line_MHz": 1.54}, "O6": {"Vzz_1e21_V_per_m2": 12.2, "asymmetry": 0.89, "isotope": "17O", "quadrupole_coupling_size_MHz": 7.58, "highest_NQR_line_MHz": 2.04}, "O7": {"Vzz_1e21_V_per_m2": 8.33, "asymmetry": 0.22, "isotope": "17O", "quadrupole_coupling_size_MHz": 5.15, "highest_NQR_line_MHz": 1.53}, "O8": {"Vzz_1e21_V_per_m2": 8.82, "asymmetry": 0.27, "isotope": "17O", "quadrupole_coupling_size_MHz": 5.46, "highest_NQR_line_MHz": 1.62}, "O9": {"Vzz_1e21_V_per_m2": 8.5, "asymmetry": 0.19, "isotope": "17O", "quadrupole_coupling_size_MHz": 5.26, "highest_NQR_line_MHz": 1.57}, "O10": {"Vzz_1e21_V_per_m2": 11.3, "asymmetry": 0.75, "isotope": "17O", "quadrupole_coupling_size_MHz": 7.0, "highest_NQR_line_MHz": 1.93}, "O11": {"Vzz_1e21_V_per_m2": 11.8, "asymmetry": 0.97, "isotope": "17O", "quadrupole_coupling_size_MHz": 7.31, "highest_NQR_line_MHz": 1.94}, "O12": {"Vzz_1e21_V_per_m2": 9.12, "asymmetry": 0.12, "isotope": "17O", "quadrupole_coupling_size_MHz": 5.65, "highest_NQR_line_MHz": 1.69}, "O13": {"Vzz_1e21_V_per_m2": 8.27, "asymmetry": 0.29, "isotope": "17O", "quadrupole_coupling_size_MHz": 5.12, "highest_NQR_line_MHz": 1.51}, "O14": {"Vzz_1e21_V_per_m2": 8.36, "asymmetry": 0.18, "isotope": "17O", "quadrupole_coupling_size_MHz": 5.17, "highest_NQR_line_MHz": 1.54}}}, "ground_state": {"method": "r²SCAN+U", "program": "dft", "energy_above_hull_meV_per_atom": 30, "magnetic_order": "antiferromagnetic"}, "notes_on_the_results": {"notes": ["Where the asymmetry is near 1, Vzz's sign and axis say little.", "The remaining notes are on the crystal's structure and ground state.", "The electrons with a U may settle in several states, and this is the lowest that a search found in this cell."]}, "run_times": {"this_property": ["r²SCAN+U single point with electric field gradients (52 atoms, 72 k-points, spin-polarised): 3.3 min on 16 vCPUs (Intel Xeon)."]}}